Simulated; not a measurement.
{"formula": "NaCdSb", "space_group": "Pnma", "property": "electronic permittivity and Born charges", "method": {"name": "HSE06 perturbation theory, with the ions held, on the structure from r²SCAN+rVV10", "program": "dft", "known_error": "In our tests of HSE06 on 19 crystals without moments, the electronic permittivity was typically 2% from the measured one, and at worst 35% too low."}, "notes": ["The structure's stability wasn't tested in HSE06.", "The remaining notes are on the crystal's structure and ground state.", "A real form can lie above another if it is made at high pressure or temperature. DFT can also misrank two forms, as r²SCAN puts rutile above anatase, and hcp Co above bcc.", "The ground state's two gaps alone don't show whether spin–orbit coupling has inverted the bands.", "With spin–orbit coupling a gap in r²SCAN+rVV10 is usually too narrow, unless the bands are inverted, so it needn't be nearer the real one than the gap without."], "caution": "Some of these results are doubtful; see the notes after them.", "values": {"electronic_permittivity": null, "refractive_index": null, "principal_refractive_indices": null, "birefringence": null, "reflectance_below_the_gap": null, "electronic_polarisability_Å3_per_formula_unit": null, "electronic_permittivity_tensor": null, "born_charges_e": null}, "structure": {"cell": {"a": 7.922, "b": 4.71, "c": 8.49}, "sites": [["Na", "4c", 0.0148, 0.25, 0.1806], ["Cd", "4c", 0.1495, 0.25, 0.5761], ["Sb", "4c", 0.2747, 0.25, 0.8943]], "relaxed_in": "r²SCAN+rVV10", "starting_structure": "a calculated one from the Materials Project"}, "ground_state": {"method": "r²SCAN+rVV10", "program": "dft", "energy_above_hull_meV_per_atom": 10, "magnetic_order": "none"}, "notes_on_the_results": {"notes": ["The numbers that follow are only as calculated, and are too unsure to count as results. The response to a field didn't converge with the k-points of our usual mesh, and no finer one was run.", "Electronic permittivity ε∞, with the ions held: 10.62 along a, 12.17 along b and 12.40 along c, with a mean of 11.73. Well below the gap and above the vibrations, the mean gives a refractive index of 3.425, and the birefringence is 0.263.", "Born charges in e, as means over directions: Na +1.31, Cd +2.14 (principal values +1.53, +2.16 and +2.72), Sb −3.45 (principal values −3.92, −3.50 and −2.93).", "Where the gap without exact exchange is narrow or closed, as it is here, HSE06's electronic permittivity can be far off.", "Spin–orbit coupling may invert the bands, and these values, which leave it out, could then be far off.", "The remaining notes are on the crystal's structure and ground state.", "The crystal lies 10 meV per atom above another structure of this formula, one from our own calculations in space group P6_3mc.", "In r²SCAN+rVV10, a gap as narrow as this crystal's is often half the real one, or less."]}, "run_times": {"this_property": ["HSE06 single point (12 atoms, 24 k-points): 11 s on 16 vCPUs (AMD EPYC).", "HSE06 DFPT permittivity and Born charges with their ground state (12 atoms, 24 k-points): 13 min on 32 vCPUs (Intel Xeon).", "Together these used 7.0 vCPU-hours."]}}